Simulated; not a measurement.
{"film": "amorphous InGaZnO₄ of low density (5.53 g/cm³)", "defect": "an oxygen vacancy", "series": "Oxygen vacancies in amorphous InGaZnO₄ of low density (5.53 g/cm³), from site to site", "method": "Plane-wave PAW DFT in our DFT code, at the one k-point (¼, ¼, ¼) and at the film's own fixed lattice. r²SCAN found the structures, with the middle of a smooth cutoff at 330 eV in the searches and then at 540 eV. HSE06, DD-PBE0 and HISS are single points at those structures, at 510 eV. DD-PBE0 has 1/ε∞ = 0.292 of exact exchange, by the film's calculated ε∞, and HISS is a double range-separated hybrid. An even number of electrons was relaxed without spin, and then tested for a lower magnetic state in r²SCAN, but in the hybrids only at saddles with a narrow gap. \"HSE06, relaxed\" is no single point, but has each structure converged again in HSE06. At each charge DFT relaxed starting structures about the site, and for a full shell that stayed there a learned potential proposed more. The lowest form at the site was taken, which needn't be the lowest in the cell. Where hops were searched, it then settled, step by step, into any lower minimum that it reaches with its electrons kept, either over less than 0.2 eV or, if that minimum is no hop away, by a way no higher than its lowest hop. Values are for the settled form unless they say otherwise. A vacancy lies at that O site of the perfect film which is left over when all O are matched to those by the least movement, so it can move while trapped electrons stay on some of the same metals. An ionised one often settles at another site, and its main level then includes that move. Annealing, which wasn't done, would let an ionised one find lower sites and the glass close up further about it, and so raise its levels. A formation energy has the Fermi level at the conduction edge, counts O from ½O₂ and H from ½H₂ at rest, and has Kumagai and Oba's correction for a charge's images. A level (q/q′) is the Fermi level at which those charges tie. Levels are counted from the same method's conduction edge in the perfect cell, with its atoms at rest, so a negative one is in the gap and a positive one in the band. That edge is at Γ, from a 2×2×2 mesh. Electrons that spread over more than a quarter of the atoms are the band's, and give no value. Atoms' shares and charges, lengths and harmonic wavenumbers are r²SCAN's. A free energy adds the ideal gas and three modes for each atom that comes or goes, and no other change in the film's vibrations or edges. To see whether the glass itself had relaxed, each full shell's form was undone, with any missing O put back in the best of up to 25 holes. A form one hop away wasn't, and may include such a gain. It's the end of one of the lowest few hops, and others may end lower. In, Ga and Zn count as bonded to O within 2.65, 2.35 and 2.5 Å, and to H within 2.45, 2.2 and 2.25. A bond to O is broken or made if it passes that by 0.15 Å on both sides. Coordinates are in Å from the O, the vacant site, the H or the middle of two H.", "film's_making": "The film is modelled by 8 cubic, periodic and stoichiometric cells of 168 atoms, with no surface and no hydrogen of their own. A learned potential cooled each from a melt, at 10 K/ps from 1,900 to 700 K, in a swollen box that it then released, which left it less dense, with wider voids. r²SCAN relaxed the cells to zero pressure, though a cube keeps a shear stress of about 1 GPa, and aged them: it put a vacancy (neutral, and +2) or a proton at each O, or a hydride beside each metal atom, relaxed, undid that and relaxed again, and kept any form that was over 0.04 eV lower with no O–O or metal–metal bond. A wider search can still find lower ones. A sputtered or ALD film isn't made so, and its structure may differ.", "known_errors": "At 34 sites r²SCAN's search was repeated with twice the effort and another seed. Of their 60 forms, 49 kept their energy within 0.05 eV. Seven came out lower, by up to 0.4 eV (about 30% of r²SCAN's gap), and four higher, by up to 0.75. Forms in five compositions were relaxed again in cells eight times as large, in r²SCAN at the lower cutoff and with no new search. Some bare vacancies then gave their electrons to the band, and fell by 0.4 to 1.5 eV (30% of r²SCAN's gap or more), so the small cell can hold forms that a film wouldn't. They were all three neutral ones whose filled level lay within 0.3 eV of the conduction edge, three of 13 from there to 0.7, and seven of nine at +1 within 0.6, but none of 13 deeper forms. With electrons kept at the defect, 39 levels moved by 0.05 eV (root mean square; 4% of that gap), and 81 formation energies by 0.06, but 20 others, in which more than five atoms move over 0.5 Å, by 0.18 (15%). At the same structures, 16 r²SCAN levels differed in VASP by 0.04 eV, and 40 formation energies by 0.07 (root mean squares; 3 and 5% of the gap). From each method's conduction edge, 29 levels lay on average 0.57 eV higher in r²SCAN than in the RPA with G₀W₀'s edge, and 0.40 higher in HSE06 (19 and 14% of G₀W₀'s gap). DD-PBE0's and HISS's differed from the RPA's by 2 and 5% of it (root mean squares), though their gaps are 17% wider. Where the ionised vacancy barely stays at its site, how far it settles depends on the search. ", "lab_check": "We found no measured thermodynamic level or formation energy of this defect in an amorphous film, so those and their trends with composition are unchecked. In crystalline ZnO, each method makes the vacancy deep, with no stable +1 charge, as is observed. Its filled level's depth there was 32% (1.0 eV) less than its absorption peak's energy in HSE06, which misses our bar of 0.8 eV, and 9 to 11% less in DD-PBE0 and HISS. With no bar set, 53 neutral vacancies' filled levels in amorphous InGaZnO₄ were compared with the mean optical depths of states in two sorts of transistor, which were put down to vacancies only by comparison with DFT. On average HSE06's were 17 and 31% too shallow, DD-PBE0's 36 and 13% too deep, and HISS's within 15%. HSE06's gap of amorphous InGaZnO₄ is 21% under measured ones, and DD-PBE0's and HISS's are 8 to 9% over.", "cell": {"atoms": "In24 Ga24 Zn24 O96", "side_Å": 13.27, "film's_density_g/cm³": 5.53}, "site": "cell 6, site 78 (In2Ga2), an O that was chosen at random, apart from its cell's others", "that_O_in_the_perfect_film": {"its_metals_(and_how_many_O_each_has)": "Ga at 1.86 Å (4 O), Ga at 2.06 Å (5 O), In at 2.18 Å (6 O), In at 2.39 Å (6 O)", "Bader_charge_e": -1.32, "electron's_potential_energy_over_the_mean_at_O_eV": -0.27, "atoms_within_3.5_Å_xyz": "O 0.00 0.00 0.00; Ga -1.86 -0.14 0.12; Ga 1.23 1.05 1.28; In 0.94 -1.96 0.15; In 1.19 0.89 -1.86; O 1.64 -1.16 -1.78; O 1.97 -0.77 1.74; O 2.12 1.74 -0.17; O -2.24 1.70 0.06; O -0.25 1.64 2.34; O -0.28 -2.12 2.28; O -2.73 -0.78 -1.41; O -2.75 -0.94 1.49; O -0.17 2.43 -2.18; O -0.53 -3.33 -0.20; Ga -1.35 3.01 -0.97"}, "cell's_gap_eV": {"r²SCAN": 1.4, "HSE06": 2.57, "DD-PBE0": 3.68, "HISS": 3.44, "HSE06, relaxed": 2.65}, "calculated_static_permittivity_in_the_correction": 11.0, "charges": [{"charge": "+2", "starting_structures": "28, of which 3 went to another place or bonding", "film's_change": {"furthest_move": "Ga by 1.17 Å", "move_over_0.5_Å": "1 Ga and 1 In", "bonds_broken": "1 Zn–O", "bonds_made": "1 Ga–O"}, "atoms_within_3.5_Å_xyz": "In 0.87 -2.07 0.31; O 1.36 -1.05 -1.54; Ga 1.59 1.30 1.42; O -1.98 1.53 0.14; In 1.34 1.00 -2.02; O 1.97 -0.59 1.69; O 2.10 1.80 -0.22; O -0.25 -1.85 2.15; O 0.00 1.69 2.34; Ga -3.02 0.02 0.09; O -0.18 2.35 -2.25; Ga -1.31 2.89 -0.98; O -2.90 -1.15 1.44", "formation_energy_eV": {"r²SCAN": 4.24, "HSE06": 4.48, "DD-PBE0": 5.48, "HISS": 5.54, "HSE06, relaxed": 4.56}, "of_which_the_images'_correction_in_r²SCAN_eV": 0.42, "a_lower_form_one_hop_away": {"hop": "the vacancy moves", "barrier_in_r²SCAN_eV": 0.37, "formation_energy_eV": {"r²SCAN": 3.34, "HSE06": 3.62, "DD-PBE0": 4.61, "HISS": 4.63, "HSE06, relaxed": 3.68}}}, {"charge": "+1", "starting_structures": "3, of which 1 gave electrons to the conduction band", "trapped_electrons": {"of_the_highest_filled_level": "Ga with 3 O has 26% (and gains 0.45 e), In with 5 O has 11% (and gains 0.19 e)", "closest_of_those_metals": "Ga–In at 3.09 Å, against 3.34 in the perfect film"}, "film's_change": {"furthest_move": "Ga by 0.41 Å", "bonds_broken": "1 Zn–O"}, "trapped_electrons'_Kohn–Sham_level_eV": {"r²SCAN": -0.78, "HSE06": -1.37, "DD-PBE0": -2.35, "HISS": -1.93, "HSE06, relaxed": -1.4}, "formation_energy_eV": {"r²SCAN": 4.31, "HSE06": 4.38, "DD-PBE0": 4.93, "HISS": 5.14, "HSE06, relaxed": 4.41}, "of_which_the_images'_correction_in_r²SCAN_eV": 0.12}, {"charge": "0", "starting_structures": "34, of which 5 gave electrons to the conduction band and 1 trapped their charge elsewhere in the film", "trapped_electrons": {"of_the_highest_filled_level": "Ga with 3 O has 23% (and gains 0.69 e), In with 5 O has 14% (and gains 0.43 e)", "closest_of_those_metals": "Ga–In at 2.72 Å, against 3.34 in the perfect film"}, "film's_change": {"furthest_move": "Ga by 0.37 Å"}, "atoms_within_3.5_Å_xyz": "Ga -1.71 -0.39 0.05; In 0.60 -1.81 0.15; Ga 1.51 1.25 1.41; O -2.02 1.52 0.07; O 1.52 -1.02 -1.76; In 1.29 1.01 -2.04; O 1.90 -0.61 1.74; O 2.06 1.80 -0.21; O -0.10 1.65 2.32; O -0.29 -2.08 2.33; O -2.77 -0.86 -1.44; O -2.78 -1.02 1.45; O -0.17 2.43 -2.25; Ga -1.34 2.92 -0.98", "trapped_electrons'_Kohn–Sham_level_eV": {"r²SCAN": -0.64, "HSE06": -1.23, "DD-PBE0": -2.19, "HISS": -1.72, "HSE06, relaxed": -1.34}, "formation_energy_eV": {"r²SCAN": 4.01, "HSE06": 3.79, "DD-PBE0": 3.88, "HISS": 4.21, "HSE06, relaxed": 3.78}, "a_lower_form_one_hop_away": {"hop": "the vacancy moves", "barrier_in_r²SCAN_eV": 1.86, "formation_energy_eV": {"r²SCAN": 3.2, "HSE06": 3.01, "DD-PBE0": 3.08, "HISS": 3.38, "HSE06, relaxed": 3.0}}}], "level_(+2/0)_from_the_conduction_edge_eV": {"r²SCAN": -0.12, "HSE06": -0.35, "DD-PBE0": -0.8, "HISS": -0.66, "HSE06, relaxed": -0.39}, "that_level_with_the_lower_forms_one_hop_away_eV": {"r²SCAN": -0.07, "HSE06": -0.31, "DD-PBE0": -0.77, "HISS": -0.63, "HSE06, relaxed": -0.34}, "stable_charge_at_the_conduction_edge,_before_any_hop": {"r²SCAN": "0", "HSE06": "0", "DD-PBE0": "0", "HISS": "0", "HSE06, relaxed": "0"}, "those_methods_agree_on_it": true, "levels_with_every_charge_at_the_chosen_site_eV": {"(+2/+1)": {"r²SCAN": 0.06, "HSE06": -0.11, "DD-PBE0": -0.55, "HISS": -0.4, "HSE06, relaxed": -0.15}, "(+1/0)": {"r²SCAN": -0.3, "HSE06": -0.59, "DD-PBE0": -1.05, "HISS": -0.93, "HSE06, relaxed": -0.63}}, "correlation_energy_U_there,_the_second_electron's_level_less_the_first's_eV": {"r²SCAN": -0.37, "HSE06": -0.48, "DD-PBE0": -0.51, "HISS": -0.54, "HSE06, relaxed": -0.49}, "notes": ["At charge +1, the program warns of unconfirmed_state in DD-PBE0."], "note_on_the_runs": "A run of rough relaxations has up to four, with the time of all and the steps of the longest.", "run_times": ["rough r²SCAN relaxations of a search, in our DFT code, 22 runs (167 to 168 atoms): 55 to 413 s each on 8 vCPUs (AMD EPYC, Intel Xeon).", "relaxations with a learned potential, and not DFT, 2 runs (167 atoms): 3 to 4 s each on one shared H100.", "r²SCAN relaxation and single point, in our DFT code, 4 runs (167 to 168 atoms): 211 to 680 s each on 8 vCPUs (AMD EPYC).", "single points in HSE06, DD-PBE0, HISS, with the search for lower states, in our DFT code, 4 runs (167 to 168 atoms): 45 to 185 s each on one H200.", "HSE06 relaxation and single point, in our DFT code, 4 runs (167 to 168 atoms): 20 to 59 s each on one H200.", "the molecule O₂ in each method, in our DFT code (2 atoms): 229 s on 8 vCPUs (AMD EPYC).", "r²SCAN force constants by finite differences, in our DFT code (168 atoms): 249 s on 8 vCPUs (AMD EPYC).", "single points in r²SCAN, HSE06, DD-PBE0, HISS, with the search for lower states, in our DFT code (168 atoms): 166 s on one H200.", "single points in HSE06, with the search for lower states, in our DFT code (168 atoms): 36 s on one H200."]}